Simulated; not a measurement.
{"formula": "Sr6Bi2P", "space_group": "P2_1/c", "property": "magnetic ground state among collinear orders", "method": {"name": "r²SCAN+rVV10", "program": "dft", "known_error": "On insulators without a U in our tests, it told rightly whether a magnet has a net moment or is an antiferromagnet in 124 of 135, missed measured ordered moments by 0.4 μB on average, and gave an order to 9 of 22 that really have none. Its competing phases and elements may have used any of our builds. Put on one zero, their energies agreed within 0.13 meV per atom in nine of ten, but about one magnetic run in fifty ended in another state."}, "notes": ["The moments are spins alone, and a site's is that within a sphere whose radius is about 0.4 of its atom's shortest bond.", "A label such as Sr1 counts that element's sites, in the structure's order.", "The values leave out spin–orbit coupling.", "Without spin–orbit coupling, the gap in r²SCAN+rVV10 of a compound of Pb, Bi or Po can be far wider than the real one, as it is in PbTe and Bi₂Te₃."], "caution": "Some of these results are doubtful; see the notes after them.", "values": {"magnetic_order": "antiferromagnetic", "kind_of_order_is_decided_in_this_method": true, "net_moment_μB_per_formula_unit": 0.0, "site_moments_μB": {"Sr1": [0.02, -0.02], "Sr2": [0.02, -0.02], "Sr3": [0.01, -0.01], "Bi": [0.02, -0.02]}, "list_of_orders": [{"order": "the ground state's order (spins opposed in all of the Bi–Sr3 pairs at 3.48 Å, none of the Bi–Sr2 pairs at 3.57 Å, none of the Bi–Sr3 pairs at 3.88 Å and all of the Sr2–Sr2 pairs at 6.28 Å)", "energy_meV_per_magnetic_atom": -0.2}, {"order": "spins opposed in none of the Bi–Sr3 pairs at 3.48 Å, all of the Bi–Sr2 pairs at 3.57 Å, all of the Bi–Sr3 pairs at 3.88 Å and half of the Sr2–Sr2 pairs at 6.28 Å", "energy_meV_per_magnetic_atom": -0.2}, {"order": "spins opposed in none of the Bi–Sr3 pairs at 3.48 Å, none of the Bi–Sr2 pairs at 3.57 Å and half of the Sr2–Sr2 pairs at 6.28 Å", "energy_meV_per_magnetic_atom": -0.1}, {"order": "parallel spins", "energy_meV_per_magnetic_atom": 0}]}, "structure": {"cell": {"a": 7.576, "b": 8.804, "c": 13.178, "beta": 124.35}, "sites": [["Sr", "4e", 0.1339, 0.0363, 0.2549], ["Sr", "4e", 0.2213, 0.6986, 0.0536], ["Sr", "4e", 0.387, 0.1726, 0.0626], ["Bi", "4e", 0.2906, 0.1038, 0.7439], ["P", "2a", 0, 0, 0]], "relaxed_in": "r²SCAN+rVV10", "starting_structure": "a calculated one from the Alexandria database"}, "ground_state": {"method": "r²SCAN+rVV10", "program": "dft", "energy_above_hull_meV_per_atom": 79}, "notes_on_the_results": {"notes": ["By their coarse meshes of k-points, the list's energies can be several meV off.", "Spins are parallel out to 3.45 Å, and opposed in all of the Bi–Sr3 pairs at 3.48 Å and in all of the Bi–Sr2 pairs at 3.49 Å. Each spin is spread over several atoms or lies between them. The spin density's absolute value adds up to 1.70 μB per formula unit, and the moments within atomic spheres, without their signs, to 0.13. The state that counts as parallel spins has a net moment of 1.00 μB per formula unit, though part of that state's own spin density is opposed, so that its absolute value adds up to 1.81.", "This is the lowest state found from 26 collinear starts. The list's distances and energies, per Sr or Bi atom, are from rougher runs with fewer k-points, on the structure relaxed from parallel spins. With the two compared states relaxed and with the full k-points, this state lies 0.3 meV per Sr or Bi atom below parallel spins. Most of the moment lies outside the spheres of the atoms that count as magnetic, so these energies aren't couplings between those atoms' spins. The list leaves out the starts that lost their opposed spins, or that were compared only on other k-points, and some higher states. On the structure relaxed from parallel spins, this order lies 0.2 meV per Sr or Bi atom below them with the full k-points, and 0.2 below them with a finer mesh.", "The ground state's band edges weren't searched for again with spin–orbit coupling, so its gap with that may be too wide.", "Another opposed order of its spins, which wasn't relaxed, may lie as low, and would have somewhat different moments and bands."]}}